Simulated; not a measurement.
{"formula": "K3Tm(PO4)2", "space_group": "P2_1/m", "property": "refractive index and optical absorption", "method": {"name": "r²SCAN by independent particles, moved to HSE06's gap, without excitons, local fields, phonons or spin–orbit coupling", "program": "our DFT code"}, "notes": ["The 4f electrons of Tm are held in the core, so every transition from or to them is missing, and the real crystal can absorb light below these onsets.", "The onsets share the error of HSE06's gap. In our tests on 19 crystals other than halides to which it gave over 6 eV, HSE06 missed the measured gap, mostly an edge of absorption, by 0.65 eV on average, and was usually too narrow.", "The remaining notes are on the crystal's structure and ground state.", "Tm is calculated as trivalent, with its 4f electrons held in the core, so their moment and levels are left out. Its PAW file is pslibrary's, regenerated with an added f projector that was set by agreement with VASP.", "Tm's empty 4f level may really lie below the conduction band, and narrow the gap.", "The gap in r²SCAN is usually too narrow, unless a real 4f level lies inside it."], "values": {"refractive_index_at_long_wavelengths": 1.64, "electronic_permittivity": 2.68, "refractive_index_at_589_nm": 1.65, "refractive_index_at_589_nm_by_polarisation": {"at 20° from a": 1.64, "along b": 1.65, "at 20° from c": 1.66}, "birefringence_at_long_wavelengths": 0.013, "birefringence_at_589_nm": 0.014, "abbe_number": 75, "onset_of_direct_absorption_at_1_per_μm_eV": 7.7, "onset_above_band_gap_eV": 0.61, "onset_of_direct_absorption_at_10_per_μm_eV": 8.14, "direct_absorption_at_589_nm_per_μm": 0, "efficiency_of_an_ideal_solar_cell_0.5_μm_thick_by_direct_absorption_percent": 0.0}, "structure": {"cell": {"a": 7.355, "b": 5.594, "c": 9.275, "beta": 90.83}, "sites": [["K", "2e", 0.0033, 0.25, 0.1913], ["K", "2e", 0.2964, 0.25, 0.9199], ["K", "2e", 0.865, 0.25, 0.5869], ["Tm", "2e", 0.5073, 0.25, 0.2877], ["P", "2e", 0.3177, 0.25, 0.5725], ["P", "2e", 0.726, 0.25, 0.9083], ["O", "2e", 0.2152, 0.25, 0.4257], ["O", "2e", 0.52, 0.25, 0.535], ["O", "2e", 0.6674, 0.25, 0.0677], ["O", "2e", 0.9327, 0.25, 0.8964], ["O", "4f", 0.2685, 0.0252, 0.6613], ["O", "4f", 0.3522, 0.525, 0.168]], "relaxed_in": "r²SCAN", "starting_structure": "a calculated one from the Materials Project"}, "ground_state": {"method": "r²SCAN", "program": "our DFT code", "energy_above_hull_meV_per_atom": 0, "magnetic_order_without_4f_moments": "none"}, "notes_on_the_results": {"notes": ["Every transition is moved up by 1.04 eV, which makes the least direct gap 7.15 eV, as in HSE06. The band gap in HSE06 is 7.09 eV, and without phonons nothing is absorbed between the two.", "The transition across r²SCAN's least direct gap, at Γ, is forbidden or nearly so: its Kane energy 2|p|²/m is under 0.01 eV. The first transition at that point whose mean Kane energy is 1 eV or more lies 1.34 eV higher.", "Direct absorption that is under 1 per μm, but can still matter in a thick piece, begins at the least direct gap of 7.15 eV.", "Some polarisation reaches 1 per μm at 7.58 eV, and at 7.96 eV all of them do, a spread of 0.38 eV. The first polarisation lies along b and the last at 12° from c, 90° apart.", "Up to 14 eV, the mean ε₂, smoothed, has peaks of 2.0 at 8.7 eV and 3.2 at 10.8 eV."], "on_the_method": {"known_error": "We have no test with 4f electrons held in the core, and in our tests on 54 other crystals with direct gaps over 1.2 eV, it missed the refractive index measured below the gap by 3% on average."}}, "run_times": {"this_property": ["Our DFT code, HSE06 single point with band energies (28 atoms, 18 k-points, bands at 6 k-points): 2.5 min on 16 vCPUs (AMD EPYC).", "Our DFT code, r²SCAN single point with independent-particle optics (28 atoms, 48 k-points, 98 empty bands): 14 min on 4 vCPUs (AMD EPYC).", "Our DFT code, r²SCAN single point with independent-particle optics (28 atoms, 48 k-points, 1 k-point for the optics, 67 empty bands): 12 s on 16 vCPUs (AMD EPYC).", "Together these used 98 vCPU-minutes."]}}